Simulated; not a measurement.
{"formula": "CuNb3O8", "space_group": "P2_1/c", "property": "point defect", "of": {"defect": "C on O's site", "site": ["O", "4e", 0.3507, 0.6028, 0.5387]}, "method": {"name": "HSE06 supercell at one k-point, with the atoms held where r²SCAN left them after a search in PBEsol, and corrected for its size", "program": "VASP 6.6.1, with our DFT code for the band gap and the permittivities, and pydefect 0.10.1 for the correction"}, "notes": ["Only the nearest neighbours are listed, so longer bonds may be left out.", "The remaining notes are on the crystal's structure and ground state.", "r²SCAN binds monovalent Cu in oxides too weakly against divalent Cu and the metal, by about 0.1 eV for each Cu atom in our test against measurement. So it makes Cu₂O unstable against CuO and Cu, though the real one is stable.", "r²SCAN puts Cu's and Ag's filled d levels too high, so such a compound's gap is typically 0.8 to 1.5 eV too narrow, and can close."], "caution": "Some of these results are doubtful; see the notes after them.", "values": {"host_band_gap_eV": 1.77, "further_charges_may_be_stable": true}, "structure": {"cell": {"a": 7.523, "b": 5.047, "c": 15.314, "beta": 107.35}, "sites": [["Cu", "4e", 0.2409, 0.244, 0.0801], ["Nb", "4e", 0.0164, 0.7448, 0.1645], ["Nb", "4e", 0.2478, 0.7494, 0.4242], ["Nb", "4e", 0.4911, 0.2378, 0.3324], ["O", "4e", 0.0032, 0.0692, 0.0987], ["O", "4e", 0.0849, 0.581, 0.7844], ["O", "4e", 0.1475, 0.0734, 0.4527], ["O", "4e", 0.2349, 0.6025, 0.1549], ["O", "4e", 0.2782, 0.0781, 0.8452], ["O", "4e", 0.3507, 0.6028, 0.5387], ["O", "4e", 0.416, 0.0724, 0.2182], ["O", "4e", 0.4585, 0.5737, 0.8995]], "relaxed_in": "r²SCAN", "starting_structure": "a calculated one from the Materials Project"}, "ground_state": {"method": "r²SCAN", "program": "our DFT code", "energy_above_hull_meV_per_atom": 18, "magnetic_order": "none"}, "notes_on_the_results": {"notes": ["Charges from 0 to −2 were calculated, in a supercell of 96 atoms whose images lie 9.1 Å apart. There, at one mean-value k-point, away from Γ, VASP relaxed eleven defect structures with PBEsol, and then, with r²SCAN, the best at each charge that the defect held. A relaxation stops, often at its first step in the second functional, once it is predicted to gain under 4 meV more in the first or 8 meV in the second, and that gain is counted. One that runs out of steps may have up to 50 meV left. The size correction (after Kumagai and Oba) uses a static permittivity of 28 to 54 by axis. Of three sites it is on the one that is lowest at a charge of −2, by 0.21 and 0.38 eV in PBEsol. Its other charges were started only there, and on another site its levels may differ. Of the eight sites that O has, only three were calculated.", "VASP then ran HSE06 on three of the defect's structures and on the perfect cell, with the atoms held. Those are the states that were stable in r²SCAN or might become so, and the hybrid hasn't tested any other charge. The valence-band top is the perfect cell's highest level, moved by r²SCAN's step from its k-point to the true top, and the gap of 1.8 eV is HSE06's by our DFT code.", "As the Fermi level rises through the gap, the defect's charge goes from 0 to −1, then −2. (0/−1) lies 0.23 eV above the valence-band top and 1.55 eV below the conduction-band bottom. (−1/−2) lies 0.65 eV above the valence-band top and 1.12 eV below the conduction-band bottom. No positive state was found to be stable in the gap.", "Counting from the valence-band top, the study from r²SCAN's energies, in the same gap, has (0/−2) at 0.44 eV.", "At a charge of −2, it has 1 Cu at 1.91 Å and 2 Nb at 1.92 Å, where O had 2 Nb at 1.85 to 2.14 Å and 1 Cu at 2.11 Å. At a charge of −1, with one unpaired electron and 63% of the atoms' spin on one Cu, it has 1 Cu at 1.92 Å and 2 Nb at 1.94 Å, where O had 2 Nb at 1.85 to 2.14 Å and 1 Cu at 2.11 Å. At a charge of 0, it has 1 O at 1.41 Å, 1 Cu at 1.91 Å and 2 Nb at 2.03 to 2.10 Å, where O had 2 Nb at 1.85 to 2.14 Å and 1 Cu at 2.11 Å, and lies 0.9 Å off the site.", "At a charge of −2, HSE06 leaves a force of 0.8 eV/Å, net of any in the perfect cell, on an atom, so that state might gain up to some tenths of an eV by relaxing.", "No run was made at a positive charge, since the search stops where PBEsol shows no level of the defect's own for more holes, so such a state isn't ruled out."], "on_the_method": {"known_error": "Only two deep acceptors' levels were checked, which were 0.06 and 0.13 eV deeper than measured."}}, "run_times": {"this_property": ["Our DFT code, r²SCAN single point (48 atoms, 18 k-points): 26 s on 4 vCPUs (AMD EPYC).", "Our DFT code, HSE06 single point with band energies (48 atoms, 32 k-points, bands at 2 k-points): 9.2 min on 32 vCPUs (AMD EPYC).", "Our DFT code, r²SCAN single point with band energies (48 atoms, 36 k-points, bands at 4 k-points): 18 s on 16 vCPUs (AMD EPYC).", "Our DFT code, r²SCAN DFPT Γ-point phonons, permittivity and Born charges with their ground state (48 atoms, 48 k-points, further k-points of its own for the field's response): 11 min on 16 vCPUs (AMD EPYC).", "pydefect, finite-size charge corrections, 17 runs: 2 to 5 s each on 4 vCPUs, summing to 50 s.", "Its runs, timed or not, include those on the perfect crystal, and the semilocal search for the defect's structures."]}}